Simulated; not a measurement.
{"formula": "CePd2Al3", "space_group": "P6/mmm", "property": "magnetic moments under pressure", "method": {"name": "r²SCAN, from cells of slightly less and more volume with the shape and atoms relaxed, at 0 K", "program": "dft", "known_error": "In our tests of r²SCAN on three strongly magnetic metals, the net moment's fall with pressure was within 12% of the measured one in two of them, but three times too small in YFe₂, and in 29 crystals whose d ln m/d ln V was 1 or more, another meta-GGA found no magnetic order in half, and typically differed by a factor of two in the rest."}, "notes": ["The remaining notes are on the crystal's structure and ground state.", "r²SCAN leaves the 4f electron of trivalent Ce at the Fermi level, which can make an insulator a metal. A partly filled 4f shell has several states in r²SCAN, and a calculation can end in one that is up to 0.1 eV per atom above the lowest.", "r²SCAN can give a metal moments that are too large, or that the real one lacks, and can choose the wrong order."], "caution": "Some of these results are doubtful; see the notes after them.", "structure": {"cell": {"a": 5.443, "c": 4.237}, "sites": [["Ce", "1a", 0, 0, 0], ["Pd", "2c", "1/3", "2/3", 0], ["Al", "3g", 0.5, 0, 0.5]], "relaxed_in": "r²SCAN", "starting_structure": "a measured one from the Crystallography Open Database"}, "values": {"log_moment_slope_with_log_volume": 1.3, "hydrostatic_bulk_modulus_GPa": 111}, "ground_state": {"method": "r²SCAN", "program": "dft", "energy_above_hull_meV_per_atom": 0, "magnetic_order": "antiferromagnetic"}, "notes_on_the_results": {"notes": ["With 2% less and more volume (steps of 0.02 in ln V), and the shape and atoms relaxed, in the same magnetic order, the pressure changes by +2.31 and −2.12 GPa, which is a bulk modulus of 111 GPa. Each 1% of volume changes a by 0.38% and c by 0.25%.", "The integral of the spin density's size, which is 0.17 μB per atom, changes by −2.69% when squeezed and by +2.52% when stretched, so d ln m/d ln V is 1.30.", "Its elastic constants didn't settle whether the structure is mechanically stable, and these results are for it with its symmetry kept.", "The remaining notes are on the crystal's structure and ground state.", "One compound that might be among its lowest competing phases, CePdAl (from the Materials Project, space group Pmmn, with 42 atoms in its primitive cell), went uncalculated, so the energy above the hull may be too low."]}, "run_times": {"this_property": ["r²SCAN relaxation in a fixed cell, 6 runs (12 atoms, 500 k-points, spin-polarised): from 51 s to 2.0 min (both of those: 1 step) on 16 vCPUs (AMD EPYC), summing to 8.5 min."]}}